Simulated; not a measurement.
{"formula": "Nb4OTe9I4", "space_group": "C2/c", "property": "electric field gradients and quadrupole couplings", "method": {"name": "r²SCAN+rVV10", "program": "dft", "known_error": "In our tests on 74 crystals, 83 quadrupole couplings of various elements lay typically 10% from the measured ones, and within 25% four times in five, though small ones can be far off."}, "notes": ["The gradients are for atoms at rest. Vzz is the tensor's principal value of largest size. A coupling is the size of eQVzz/h, for the isotope's tabulated quadrupole moment Q (Stone, IAEA, INDC(NDS)-0833, 2021). A site's number counts its element's sites in the structure's order.", "Spin–orbit coupling is left out, which can move the gradients at and beside Te and I. In our tests it moved some heavy elements' by next to nothing, and Bi's in Bi₂Se₃ by over half."], "caution": "Some of these results are doubtful; see the notes after them.", "structure": {"cell": {"a": 22.28, "b": 6.233, "c": 20.093, "beta": 122.67}, "sites": [["Nb", "8f", 0.0631, 0.0646, 0.3571], ["Nb", "8f", 0.0797, 0.3052, 0.236], ["O", "4e", 0, 0.2468, 0.25], ["Te", "4e", 0, 0.7034, 0.25], ["Te", "8f", 0.0253, 0.363, 0.4329], ["Te", "8f", 0.0558, -0.0021, 0.6231], ["Te", "8f", 0.1726, 0.3679, 0.4054], ["Te", "8f", 0.181, -0.0042, 0.8365], ["I", "8f", 0.1428, 0.1863, 0.9964], ["I", "8f", 0.1743, 0.4357, 0.7189]], "relaxed_in": "r²SCAN+rVV10", "starting_structure": "a calculated one from the Materials Project"}, "values": {"sites": {"Nb1": {"Vzz_1e21_V_per_m2": -10.2, "asymmetry": 0.51, "isotope": "93Nb", "quadrupole_coupling_size_MHz": 78.8, "highest_NQR_line_MHz": 12.9}, "Nb2": {"Vzz_1e21_V_per_m2": -6.86, "asymmetry": 0.85, "isotope": "93Nb", "quadrupole_coupling_size_MHz": 53.0, "highest_NQR_line_MHz": 8.3}, "O": {"Vzz_1e21_V_per_m2": 2.21, "asymmetry": 0.27, "isotope": "17O", "quadrupole_coupling_size_MHz": 1.37, "highest_NQR_line_MHz": 0.404}, "Te1": {"Vzz_1e21_V_per_m2": 10.4, "asymmetry": 0.57}, "Te2": {"Vzz_1e21_V_per_m2": 47.7, "asymmetry": 0.2}, "Te3": {"Vzz_1e21_V_per_m2": 48.6, "asymmetry": 0.12}, "Te4": {"Vzz_1e21_V_per_m2": 46.6, "asymmetry": 0.22}, "Te5": {"Vzz_1e21_V_per_m2": 48.6, "asymmetry": 0.1}, "I1": {"Vzz_1e21_V_per_m2": -28.5, "asymmetry": 0.6, "Vzz_axis": "at 90° to its shortest bond (to Nb)", "isotope": "127I", "quadrupole_coupling_size_MHz": 474, "highest_NQR_line_MHz": 134}, "I2": {"Vzz_1e21_V_per_m2": 22.2, "asymmetry": 0.84, "Vzz_axis": "towards a neighbouring Nb", "isotope": "127I", "quadrupole_coupling_size_MHz": 370, "highest_NQR_line_MHz": 100}}}, "ground_state": {"method": "r²SCAN+rVV10", "program": "dft", "energy_above_hull_meV_per_atom": 11, "magnetic_order": "none"}, "notes_on_the_results": {"notes": ["By Löwdin's projections, I1's p orbital along the axis of Vzz holds 1.90 electrons, and the two across it 1.71 each on average; I2's p orbital along the axis of Vzz holds 1.66 electrons, and the two across it 1.83 each on average. These counts move charge from anions to cations, so they compare only between sites with like neighbours, and to about 0.03 electron. In our tests an imbalance of under 0.2 electron followed the gradient poorly.", "Where the asymmetry is near 1, Vzz's sign and axis say little.", "The remaining notes are on the crystal's structure and ground state.", "The ground state's band edges weren't searched for again with spin–orbit coupling, so its gap with that may be too wide.", "In r²SCAN+rVV10, a gap as narrow as this crystal's is often half the real one, or less."]}, "run_times": {"this_property": ["r²SCAN+rVV10 single point with electric field gradients (36 atoms, 36 k-points): 63 s on 16 vCPUs (Intel Xeon).", "r²SCAN+rVV10 single point (36 atoms, 36 k-points): 2.6 min on 16 vCPUs (Intel Xeon).", "Together these used 58 vCPU-minutes."]}}